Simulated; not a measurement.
{"compound": "Ga2(C6H14NO)2(Me)4", "formula": "C16H40Ga2N2O2", "g_per_mol": 432.0, "ligands_with_charges_guessed_from_their_bond_lengths": {"C6H14NO": "CC(C)N([O-])C(C)C, bound by 1 O to 2 metal atoms in the start", "Me": "[CH3-], bound by 1 C in the start"}, "crystal": "This packing is hypothetical. The start is the measured structure of Al2(C6H14NO)2(Me)4 (at 153 K, Mitzel et al., 2004, doi:10.1039/b311781b; COD 7013677), with its Al replaced by Ga. A real crystal of the compound, if there is one, may pack or join in another way, which would probably make it less volatile. As it's used here, it's in P-1 and is made of molecules, with 1 C16H40Ga2N2O2 in a primitive cell.", "method": "Plane-wave PAW DFT in VASP 6.6.1, at 520 eV, without spin–orbit coupling. rev-vdW-DF2 relaxed the crystal, with its cell and in its starting symmetry unless a mode at Γ proved clearly unstable, and the free molecule. r²SCAN-D4, r²SCAN+rVV10 and, in all but the dearest crystals, PBE0-D4 are single points on those structures. The compound is taken to stay this crystal and to evaporate whole: melting, other crystal forms, the loss of a ligand and decomposition weren't calculated, so a value doesn't show that it can be sublimed. Each molecule is in a cube that keeps it over 9 Å from its images, with a dipole correction. The crystal's k-mesh is 2×2×2 for its energies, in a primitive cell of 7.9×8.2×9.4 Å. PBE0's exact exchange is cut off at 7 Å in both phases. No other size of molecule was tried in the vapour. Every method shares rev-vdW-DF2's harmonic vibrations. The crystal has no thermal expansion or disorder, which overstates the entropy of sublimation and the pressure. The gas is ideal, with one conformer and any mirror image. Above its melting point the real pressure is the liquid's, which is lower. The vibrations come from finite differences, of 0.007 Å in the gas and 0.007 Å in the crystal, in a cell of 186 atoms at one k-point, with Phonopy and no dipole–dipole correction. Imaginary modes count as real, and none as under 8 cm⁻¹. By our own approximation, each group that can turn has a weak further spring, so that its entropy tends to a free rotor's and doesn't grow without limit.", "known_errors": ["In a check against measurements, rev-vdW-DF2 met our marks for enthalpies and temperatures, but missed our mark for changes between like compounds. They're mostly halides, carbonyls, cyclopentadienyls and β-diketonates, with no amide or alkoxide. Some vibrations, single points and gases' shapes were redone after its first scores.", "On 69 measured crystals the enthalpy's mean error was 13% in rev-vdW-DF2, 13% in r²SCAN-D4, 19% in r²SCAN+rVV10 and 11% in PBE0-D4, with biases of +8%, +3%, +17% and +3%. Part of that is the measurements', as two of one compound differ by 13% on average, in the 39 that have several. In rev-vdW-DF2 the change between 92 like pairs was off by 14 kJ/mol (81% of its mean size), with the right sign in 40 of the 53 changes of 10 kJ/mol or more.", "On 29, the kelvins at which a measured pressure is reached were off by 8%, 12%, 8% and 12%, in that order of methods, and the pressures by a mean 1.0, 1.6, 1.0 and 1.7 powers of ten. For the 16 metal-organics, hypothetical packings included, log10 of the calculated pressure over the measured one averaged +1.2, +1.9, +0.1 and +2.4, and 9 M(acac)3's entropies of sublimation were 12 to 20% too high, which r²SCAN+rVV10's high enthalpies offset.", "Hypothetical packings were off by 24% in 25 enthalpies and 15% in 6 temperatures, in rev-vdW-DF2. The worst temperature, ZrBr4's, was off by -44%.", "A second DFT program, our DFT code, repeated 44 early crystals' static energies on the same structures. It differed by a mean 1.5% in r²SCAN+rVV10, but was always lower in rev-vdW-DF2: by 4 to 7% for compounds with carbon, and by up to 18% for halides.", "In small crystals, 680 eV (six tested) or finer grids (five) moved the static energies by 0.6% at most. Another 3 Å on the least vacuum and the mesh's least repeat (eleven) moved them by up to 0.3%, or 2% in SbI3. A larger cell for the vibrations moved six crystals' entropies by up to 1.6%, and their lowest optical modes by up to 7%, but in 39 whose first cell had forces of over 0.04 eV/Å it moved the entropy by up to 6%, and in 17 of those a low mode by 10 to 58%. ", "For a random 30 early molecules of over 35 atoms, a longer search of the gas's shapes, from another seed, gained at most 0.6 kJ/mol (0.3% of the static energy). "], "spin": {"net_unpaired_electrons": "0", "about": "No other spin of the crystal's own molecule was calculated. The monomer's spin was chosen separately."}, "sublimation": [{"change": "Ga2(C6H14NO)2(Me)4, crystal → Ga2(C6H14NO)2(Me)4, gas", "static_energy_kJ_per_mol": {"rev-vdW-DF2": 129.5, "r²SCAN-D4": 115.0, "r²SCAN+rVV10": 131.3, "PBE0-D4": 110.3, "range": "21.0 kJ/mol, 17% of their mean size"}, "enthalpy_at_298_K_kJ_per_mol": {"rev-vdW-DF2": 126.5, "r²SCAN-D4": 112.0, "r²SCAN+rVV10": 128.2, "PBE0-D4": 107.3, "range": "20.9 kJ/mol, 18% of their mean size"}, "entropy_at_298_K_and_1_bar_J_per_mol_K": 244, "zero_point_change_kJ_per_mol": -1.9}, {"change": "1/2 Ga2(C6H14NO)2(Me)4, crystal → GaC8H20NO (the monomer), gas", "static_energy_kJ_per_mol": {"rev-vdW-DF2": 134.5, "r²SCAN-D4": 139.2, "r²SCAN+rVV10": 149.9, "PBE0-D4": 135.9, "range": "15.4 kJ/mol, 11% of their mean size"}, "enthalpy_at_298_K_kJ_per_mol": {"rev-vdW-DF2": 127.9, "r²SCAN-D4": 132.7, "r²SCAN+rVV10": 143.4, "PBE0-D4": 129.4, "range": "15.5 kJ/mol, 12% of their mean size"}, "entropy_at_298_K_and_1_bar_J_per_mol_K": 251, "zero_point_change_kJ_per_mol": -6.6}], "vapour_pressure_over_the_crystal": {"°C": [25, 100, 150, 200], "log10_Pa": {"r²SCAN-D4": [-1.9, 2.1, 3.9, 5.3], "r²SCAN+rVV10": [-4.7, -0.2, 1.9, 3.6], "PBE0-D4": [-1.0, 2.7, 4.5, 5.9]}, "K_at_which_it_is_133_Pa_(1_Torr)": {"rev-vdW-DF2": 414, "r²SCAN-D4": 374, "r²SCAN+rVV10": 429, "PBE0-D4": 359, "range": "70 K, 18% of their mean size"}, "share_of_the_molecules_there": {"Ga2(C6H14NO)2(Me)4": {"rev-vdW-DF2": 0.42, "r²SCAN-D4": 1.0, "r²SCAN+rVV10": 0.97, "PBE0-D4": 1.0}, "GaC8H20NO (the monomer)": {"rev-vdW-DF2": 0.58, "r²SCAN-D4": 0.0027, "r²SCAN+rVV10": 0.029, "PBE0-D4": 0.0013}}}, "parts_of_the_first_static_energy_kJ_per_mol": {"parting_the_rigid_molecules_in_rev-vdW-DF2": 132.4, "their_relaxing_in_the_gas_in_rev-vdW-DF2": -2.8, "the_D4_term_of_r²SCAN-D4": 81.8, "the_D4_term_of_PBE0-D4": 129.0}, "in_rev-vdW-DF2": {"mean_bonds_Å": {"relaxed_crystal": {"Ga–O": 2.002, "Ga–C": 1.974}, "gas": {"Ga–O": 2.005, "Ga–C": 1.973}}, "crystal": {"density_g_per_cm3": 1.369, "short_contacts_between_molecules_Å": {"H···H": 2.22, "C···H": 2.91, "N···H": 2.85}, "lowest_optical_modes_at_Γ_cm-1": "40 54 60 61 64 71 78 94 102 105 113 116", "space_group": "P-1", "hall_symbol": "-P 1", "cell_Å_and_degrees": [7.893, 8.168, 9.373, 67.199, 84.572, 70.256], "fractional_sites": "Ga 0.3318 0.0230 0.6054; O 0.3954 0.0613 0.3882; N 0.2562 0.0760 0.2871; C 0.3591 0.3015 0.0484; C 0.1353 0.4175 0.2262; C 0.1962 0.9388 0.1114; C 0.3489 0.7318 0.3700; C 0.2092 0.2647 0.1602; C 0.3254 0.9180 0.2340; C 0.2122 0.2652 0.6297; C 0.2448 0.8066 0.7069; H 0.4691 0.3097 0.1064; H 0.4163 0.1926 0.9993; H 0.3045 0.4369 0.9508; H 0.2423 0.4244 0.2888; H 0.0271 0.3926 0.3061; H 0.0797 0.5555 0.1313; H 0.0589 0.9585 0.1548; H 0.2401 0.8086 0.0882; H 0.1915 0.0561 0.0007; H 0.4355 0.7131 0.4637; H 0.4112 0.6146 0.3307; H 0.2169 0.7248 0.4168; H 0.0968 0.2685 0.0959; H 0.4589 0.9159 0.1827; H 0.0676 0.3119 0.5991; H 0.2660 0.3769 0.5565; H 0.2245 0.2482 0.7512; H 0.3411 0.6741 0.7046; H 0.1168 0.8364 0.6485; H 0.2171 0.7894 0.8284"}, "gas": {"Ga2(C6H14NO)2(Me)4": {"search": "The learned potential OrbMol-v2 relaxed 40 shaken starts, with any groups turned, and no other isomer tried. DFT relaxed the shape that it has in the crystal's start, and the potential's lowest. The second ended lower, by 1.1 kJ/mol.", "ligand_atoms_at_bonding_distance": "Ga has 2 C and 2 O (×2)", "dipole_D": 0.63, "symmetry_within_0.3_Å": {"symmetry_number": 1, "is_chiral": true}, "lowest_modes_cm-1": "19 27 44 67 82 88 91 98 104 112 117 120", "structure_Å": "Ga 0.231 0.782 -1.363; Ga 0.220 -0.856 1.318; O 0.074 1.043 0.599; O 0.007 -1.090 -0.632; N 0.293 2.392 1.120; N -0.684 -2.300 -1.071; C -1.385 2.066 3.019; C -2.095 2.896 0.746; C 1.621 3.699 2.750; C 2.732 2.087 1.209; C 0.754 -2.417 -3.172; C 1.459 -3.506 -1.006; C -2.588 -3.128 -2.409; C -2.885 -1.241 -0.802; C -0.963 2.845 1.768; C 1.467 2.363 2.016; C 0.279 -3.088 -1.878; C -1.917 -1.904 -1.780; C -1.279 1.533 -2.385; C 2.095 0.936 -1.996; C 2.080 -1.285 1.827; C -1.348 -1.514 2.313; H -1.661 1.034 2.766; H -0.596 2.035 3.786; H -2.267 2.545 3.470; H -2.399 1.884 0.444; H -1.785 3.449 -0.152; H -2.970 3.400 1.185; H 1.614 4.532 2.029; H 2.591 3.709 3.268; H 0.840 3.876 3.502; H 2.650 1.163 0.629; H 3.595 1.990 1.886; H 2.922 2.920 0.514; H 1.349 -1.520 -2.952; H -0.082 -2.131 -3.830; H 1.396 -3.111 -3.735; H 2.094 -2.643 -0.762; H 1.106 -3.957 -0.066; H 2.077 -4.246 -1.538; H -2.030 -3.533 -3.265; H -2.712 -3.925 -1.658; H -3.587 -2.842 -2.769; H -2.420 -0.395 -0.280; H -3.766 -0.866 -1.346; H -3.221 -1.971 -0.050; H -0.739 3.885 2.056; H 1.340 1.554 2.771; H -0.283 -4.002 -2.133; H -1.672 -1.179 -2.586; H -1.152 2.625 -2.449; H -2.263 1.323 -1.948; H -1.255 1.137 -3.413; H 2.129 0.751 -3.081; H 2.768 0.221 -1.500; H 2.474 1.953 -1.818; H 2.145 -2.359 2.062; H 2.796 -1.066 1.022; H 2.384 -0.725 2.724; H -1.482 -2.576 2.052; H -1.169 -1.446 3.397; H -2.278 -0.984 2.072"}, "GaC8H20NO (the monomer)": {"search": "The learned potential OrbMol-v2 relaxed 40 shaken starts, with its groups turned and its ligands swung about the metal. DFT relaxed the shape that it has in the crystal's start, and the potential's lowest. The second ended lower, by 11.8 kJ/mol. The potential then pulled loose donor atoms onto the metal, and searched again if that helped. DFT relaxed the result, which gained under 0.3 kJ/mol, if anything.", "net_unpaired_electrons": 0, "ligand_atoms_at_bonding_distance": "Ga has 2 C and 1 O", "dipole_D": 0.75, "symmetry_within_0.3_Å": {"symmetry_number": 1, "is_chiral": true}, "lowest_modes_cm-1": "31 32 49 62 70 89 98 129 141 158 193 209", "structure_Å": "Ga -0.417 -1.393 0.695; O -0.592 0.387 0.293; N 0.495 0.902 -0.540; C -1.975 -1.932 1.756; C 1.169 -2.334 0.048; C -1.222 2.352 -1.728; C -0.618 0.040 -2.553; C 2.133 2.748 -0.629; C 1.761 1.455 1.483; C -0.118 1.292 -1.832; C 1.097 2.013 0.224; H -2.632 -1.069 1.919; H -1.659 -2.335 2.729; H -2.540 -2.721 1.237; H 1.685 -2.840 0.877; H 1.845 -1.612 -0.428; H 0.882 -3.102 -0.687; H -2.035 1.990 -1.082; H -0.849 3.300 -1.314; H -1.636 2.563 -2.726; H 0.166 -0.732 -2.576; H -0.895 0.284 -3.590; H -1.510 -0.371 -2.056; H 2.851 2.032 -1.061; H 2.693 3.453 0.003; H 1.680 3.325 -1.448; H 2.540 0.724 1.210; H 1.027 0.966 2.137; H 2.233 2.268 2.054; H 0.720 1.696 -2.424; H 0.304 2.728 0.537"}}}, "run_times": ["r²SCAN single point on a molecule, to choose its spin, in VASP, 2 runs (31 to 62 atoms): 67 to 91 s each on 16 vCPUs (AMD EPYC).", "rev-vdW-DF2 relaxation of a crystal and its cell in VASP (62 atoms): 257 s on 16 vCPUs (Intel Xeon).", "rev-vdW-DF2 force constants of a crystal by finite differences in VASP, 3 runs (186 atoms): 4,523 to 4,948 s each on 16 vCPUs (AMD EPYC, Intel Xeon).", "phonons and free energies from the force constants, in Phonopy (62 atoms): 4 s on 4 vCPUs (Intel Xeon).", "single points on a crystal, up to r²SCAN+rVV10, in VASP (62 atoms): 183 s on 16 vCPUs (Intel Xeon).", "single points on a crystal, up to PBE0, in VASP (62 atoms): 1,017 s on 16 vCPUs (AMD EPYC).", "rev-vdW-DF2 single point on a molecule in its crystal's shape, in VASP (62 atoms): 258 s on 16 vCPUs (AMD EPYC).", "a search of a molecule's shapes, with the learned potential OrbMol-v2, 4 runs (31 to 62 atoms): 61 to 347 s each on 8 vCPUs (AMD EPYC).", "rev-vdW-DF2 relaxation of a molecule in VASP, 5 runs (31 to 62 atoms): 298 to 976 s each on 16 vCPUs (AMD EPYC, Intel Xeon).", "rev-vdW-DF2 force constants of a molecule by finite differences in VASP, 16 runs (31 to 62 atoms): 1,393 to 2,787 s each on 16 vCPUs (AMD EPYC, Intel Xeon).", "single points on a molecule, up to r²SCAN+rVV10, in VASP, 2 runs (31 to 62 atoms): 200 to 447 s each on 16 vCPUs (AMD EPYC).", "single points on a molecule, up to PBE0, in VASP, 2 runs (31 to 62 atoms): 130 to 714 s each on 16 vCPUs (AMD EPYC, Intel Xeon)."]}